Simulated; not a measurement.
{"formula": "LiPuVF6", "space_group": "P-31c", "property": "orbital make-up of the electronic states", "method": {"name": "r²SCAN+U (U = 1 eV on Pu and 1 eV on V), with Löwdin's projections of the states", "program": "dft", "known_error": "We haven't tested it with a U on an f shell, and without a U another choice of orbitals often changes a share by 10 to 60% of itself, and typically moves a centre by 0.1 eV, or by 0.3 for an early metal's d and 0.7 for a metal's p."}, "notes": ["The DFT code projects the states on free atoms' orbitals, made orthogonal by Löwdin's method, and our own script averages over energy, so counts and shares are approximate.", "A shell's centre is the mean energy of the middle 80% of its filled states, over all its element's atoms, and its marks are the means around their 10% and 90% points. Its count includes its share of the bonds, so a formally empty shell has one too.", "What a shell has below the lowest energy that is counted, as in the 2s bands of N, O and F, is left out, so its count can be short.", "Energies are from the valence-band top, and states are counted down to −12 eV. A shell may have gaps between its marks, so its centre is a mean and needn't be a level. Weight in a distant band can pull a mark far out, and the centre too.", "The U lowers the filled states of the shell that it acts on and raises the empty ones, so these figures depend on its size.", "In reality the 5f states of Pu are much changed by spin–orbit coupling and by correlation, which are left out, so their figures are only a rough guide.", "The shares of the highest filled and the lowest empty state are means over any states that are degenerate with them. Those within 0.3 eV can differ, since a flatter band nearby can outweigh that state.", "The rest of the states lies in shells that aren't named, such as most elements' outer s, or in no orbital, as between the atoms. Most metals' empty p shells aren't projected on, so their neighbours' counts and shares take in part of that weight.", "The d shell of Pu is wide enough to take in part of the neighbours' states, so its weight in the filled states can be too high.", "The remaining notes are on the crystal's structure and ground state.", "In our tests on five chlorides and bromides, the gap in r²SCAN with a U was up to 1.5 eV too narrow. We have tested no fluoride, whose gap may be several eV too narrow.", "r²SCAN+U can choose the wrong magnetic order, or give one to a crystal that really has none."], "caution": "The crystal's structure or ground state is in some doubt; see the notes after the results.", "structure": {"cell": {"a": 5.207, "c": 10.32}, "sites": [["Li", "2c", "1/3", "2/3", 0.25], ["Pu", "2b", 0, 0, 0], ["V", "2d", "2/3", "1/3", 0.25], ["F", "12i", 0.0067, 0.3525, 0.1391]], "relaxed_in": "r²SCAN+U (U = 1 eV on Pu and 1 eV on V)", "starting_structure": "a calculated one from the Alexandria database"}, "values": {"filled_shells": {"Pu 6d": {"electrons_per_atom": 0.9, "centre_eV": -6.96, "lower_mark_eV": -7.6, "upper_mark_eV": -5.9}, "Pu 5f": {"electrons_per_atom": 5.2, "centre_eV": -1.38, "lower_mark_eV": -3.4, "upper_mark_eV": -0.8}, "V 3d": {"electrons_per_atom": 3.4, "centre_eV": -0.83, "lower_mark_eV": -6.8, "upper_mark_eV": 0.0}, "F 2p": {"electrons_per_atom": 5.6, "centre_eV": -6.35, "lower_mark_eV": -7.4, "upper_mark_eV": -5.5}}, "shares_within_0.3_eV_of_the_valence_band_top_percent": {"V 3d": 90, "F 2p": 7, "Pu 5f": 2, "the rest": 1}, "shares_within_0.3_eV_of_the_conduction_band_bottom_percent": {"Pu 5f": 93, "F 2p": 4, "V 3d": 1, "the rest": 2}, "shares_of_the_highest_filled_state_percent": {"V 3d": 85, "F 2p": 8, "Pu 5f": 5, "the rest": 1}, "shares_of_the_lowest_empty_state_percent": {"Pu 5f": 94, "F 2p": 3, "V 3d": 1, "the rest": 2}, "other_spins_edge_below_the_valence_band_top_eV": 5.34, "other_spins_edge_above_the_conduction_band_bottom_eV": 1.61, "top_and_bottom_have_opposite_spins": false}, "ground_state": {"method": "r²SCAN+U", "program": "dft", "energy_above_hull_meV_per_atom": 68, "magnetic_order": "ferromagnetic"}, "notes_on_the_results": {"notes": ["The remaining notes are on the crystal's structure and ground state.", "The ground state's moments on plutonium are the spins alone, without the orbital moments that spin–orbit coupling brings. The real moments on plutonium, and their order, may be quite different, or they may vanish.", "An order of the f orbitals strains the crystal by up to 0.3% and shifts atoms by up to 0.03 Å, which is averaged out in the structure that is given.", "The electrons with a U may settle in several states, and this is the lowest that a search found in this cell."]}, "run_times": {"this_property": ["r²SCAN+U single point with density of states (18 atoms, 108 k-points, 864-point k-mesh for the density of states, spin-polarised): 56 s on 16 vCPUs (AMD EPYC)."]}}